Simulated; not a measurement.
{"formula": "Bi", "space_group": "Im-3m", "property": "relaxed structure and formation energy", "method": {"name": "r²SCAN+rVV10", "program": "dft", "known_error": "On elements in our tests, it missed measured volumes by 1.5% on average. Its competing phases and elements may have used one too. Put on one zero, their energies agreed within 0.13 meV per atom in nine of ten, but about one magnetic run in fifty ended in another state."}, "notes": ["A learned potential took the relaxation's first steps, and DFT finished it. No distortion of lower symmetry was looked for, except any that an order of spins or orbitals brings, so the crystal may be unstable against one.", "The values with spin–orbit coupling rest on a further run, with no atom moved. All the others leave it out.", "The hull is built from a list of measured and predicted phases of these elements, in the same method. Most of those were relaxed by a learned potential and then loosely by DFT, which in a few left the potential's cell as it was.", "Without spin–orbit coupling, which lowers free atoms of Tl, Pb, Bi and Po, the cohesive energy is too high.", "The states at the Fermi level are averaged over about 0.1 eV.", "The formation energy is relative to rhombohedral Bi."], "structure": {"cell": {"a": 3.939}, "sites": [["Bi", "2a", 0, 0, 0]], "relaxed_in": "r²SCAN+rVV10", "before_relaxation": {"source": "a calculated one from the Materials Project", "space_group": "Im-3m", "cell": {"a": 3.963}, "sites": [["Bi", "2a", 0, 0, 0]]}}, "values": {"formation_energy_eV_per_atom": 0.187, "energy_above_hull_meV_per_atom": 187, "cohesive_energy_eV_per_atom": 2.36, "band_gap_eV": 0.0, "states_at_fermi_level_per_eV_per_atom": 0.62, "unenhanced_sommerfeld_coefficient_mJ_per_K2_per_mol_of_atoms": 1.46, "density_g_per_cm3": 11.36, "volume_Å3_per_atom": 30.56, "magnetic_order": "none", "formation_energy_with_spin_orbit_eV_per_atom": 0.181, "band_gap_with_spin_orbit_eV": 0.0, "states_at_fermi_level_with_spin_orbit_per_eV_per_atom": 0.64, "dimensions_of_bonding": 3, "is_polar": false, "nearest_neighbours_Å": {"Bi–Bi": 3.41}, "neighbours": {"Bi": "8 Bi at 3.41 Å [cube]"}}, "measured": ["Measured on Bi (R-3m): Sommerfeld coefficient 0.008 mJ/(K²·mol of atoms).", "Measured on Bi (phase not stated): band gap 0.8 eV (monolayer, planar honeycomb bonded to SiC(0001), topologically nontrivial gap).", "Measured on Bi (R-3m): cohesive energy 207 kJ/mol (atomisation energy).", "Measured on Bi (R-3m): cohesive energy 210 kJ/mol (atomization enthalpy at 0 K).", "Measured on Bi (R-3m): cohesive energy 2.18 eV per atom (0 K).", "Measured on Bi (A7, R-3m): density 9.79 g/cm³ (298 K).", "Measured on Bi (rhombohedral, R-3m): density 9.8 g/cm³ (298 K).", "Measured on Bi (native bismuth, R-3m): density 9.8 g/cm³.", "Measured on Bi (R-3m): volume 35.38 Å³/atom (diffraction)."], "notes_on_the_results": {"notes": ["Another structure of this formula, a measured one (COD 9009658) in space group R-3m, lies 187 meV per atom below the crystal. That structure has a formation energy of 0.000 eV per atom and 35.3 Å³ per atom, and is listed with 2 atoms in its primitive cell. On its own mesh of k-points, that structure's gap is zero in r²SCAN+rVV10.", "No moments survive from a start with parallel spins."]}, "run_times": {"relaxation_and_ground_state": ["r²SCAN+rVV10 single point (1 atom, 7×7×7 k-mesh, spin-polarised): 4 s on 4 vCPUs (AMD EPYC).", "r²SCAN+rVV10 relaxation, 2 runs (1 atom): 5 s (15×15×15 k-mesh, 5 steps) and 8 s (20×20×20 k-mesh, 4 steps) on 4 vCPUs (AMD EPYC).", "r²SCAN+rVV10 single point with band energies (1 atom, 12×12×12 k-mesh, bands at 232 k-points): 6 s on 4 vCPUs (AMD EPYC).", "r²SCAN+rVV10 single point with density of states (1 atom, 17×17×17 k-mesh): 6 s on 4 vCPUs (AMD EPYC).", "r²SCAN+rVV10+SOC single point with density of states (1 atom, 17×17×17 k-mesh): 7 s on 4 vCPUs (AMD EPYC).", "Together these used 2.4 vCPU-minutes."]}}